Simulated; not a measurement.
{"formula": "Ba13Nb14O42", "space_group": "P-1", "property": "relaxed structure and formation energy", "method": {"name": "r²SCAN", "program": "dft", "known_error": "On oxides and halides in our tests, it missed measured formation enthalpies by 0.07 eV per atom and volumes by 1% on average. Its competing phases and elements may have used one too. Put on one zero, their energies agreed within 0.13 meV per atom in nine of ten, but about one magnetic run in fifty ended in another state."}, "notes": ["A learned potential took the relaxation's first steps, and DFT finished it. No distortion of lower symmetry was looked for, except any that an order of spins or orbitals brings, so the crystal may be unstable against one.", "The hull is built from a list of measured and predicted phases of these elements, in the same method. Most of those were relaxed by a learned potential and then loosely by DFT, which in a few left the potential's cell as it was.", "In our tests the cohesive energies of 22 transition metals missed by 0.4 eV per atom on average, and a compound carries its elements' errors in proportion.", "The states at the Fermi level are averaged over about 0.1 eV.", "A label such as Ba1 counts that element's sites, in the structure's order.", "The formation energy is relative to bcc Ba, bcc Nb and O₂ molecules.", "Our list of phases has no other structure of this formula, so none was compared.", "The relaxed crystal is itself among the listed phases, one from the Materials Project."], "structure": {"cell": {"a": 9.135, "b": 10.01, "c": 11.557, "alpha": 73.25, "beta": 71.56, "gamma": 89.99}, "sites": [["Ba", "1a", 0, 0, 0], ["Ba", "2i", 0.1408, 0.2816, 0.1482], ["Ba", "2i", 0.1416, 0.2826, 0.6403], ["Ba", "2i", 0.2849, 0.5713, 0.2863], ["Ba", "2i", 0.2863, 0.572, 0.785], ["Ba", "2i", 0.4233, 0.8592, 0.4297], ["Ba", "2i", 0.4277, 0.8578, 0.9283], ["Nb", "1e", 0.5, 0.5, 0], ["Nb", "1h", 0.5, 0.5, 0.5], ["Nb", "2i", 0.0703, 0.6468, 0.5705], ["Nb", "2i", 0.071, 0.6429, 0.0718], ["Nb", "2i", 0.211, 0.9295, 0.2184], ["Nb", "2i", 0.2122, 0.9294, 0.7111], ["Nb", "2i", 0.3533, 0.2114, 0.359], ["Nb", "2i", 0.3572, 0.2134, 0.8572], ["O", "1c", 0, 0.5, 0], ["O", "1g", 0, 0.5, 0.5], ["O", "2i", 0.0001, 0.4999, 0.2499], ["O", "2i", 0.0004, 1.0001, 0.7533], ["O", "2i", 0.1425, 0.7857, 0.1432], ["O", "2i", 0.143, 0.2853, 0.8928], ["O", "2i", 0.1426, 0.7855, 0.8928], ["O", "2i", 0.1454, 0.29, 0.3913], ["O", "2i", 0.1446, 0.7825, 0.3913], ["O", "2i", 0.1452, 0.7822, 0.6449], ["O", "2i", 0.2854, 0.0715, 0.036], ["O", "2i", 0.2858, 0.0714, 0.7857], ["O", "2i", 0.2857, 0.5713, 0.0358], ["O", "2i", 0.2858, 0.5712, 0.5356], ["O", "2i", 0.2899, 0.0723, 0.2827], ["O", "2i", 0.2904, 0.0723, 0.5361], ["O", "2i", 0.4286, 0.3569, 0.1784], ["O", "2i", 0.4289, 0.3572, 0.4286], ["O", "2i", 0.4285, 0.3569, 0.9286], ["O", "2i", 0.4286, 0.357, 0.6787], ["O", "2i", 0.4285, 0.857, 0.6786], ["O", "2i", 0.4285, 0.8575, 0.1786]], "relaxed_in": "r²SCAN", "before_relaxation": {"source": "a calculated one from the Materials Project", "space_group": "P-1", "cell": {"a": 9.251, "b": 10.148, "c": 11.714, "alpha": 73.2, "beta": 71.57, "gamma": 89.98}, "sites": [["Ba", "1a", 0, 0, 0], ["Ba", "2i", 0.1407, 0.282, 0.1477], ["Ba", "2i", 0.1412, 0.2832, 0.6407], ["Ba", "2i", 0.2848, 0.5711, 0.2866], ["Ba", "2i", 0.2863, 0.5724, 0.7849], ["Ba", "2i", 0.4241, 0.8591, 0.4297], ["Ba", "2i", 0.428, 0.8578, 0.928], ["Nb", "1e", 0.5, 0.5, 0], ["Nb", "1h", 0.5, 0.5, 0.5], ["Nb", "2i", 0.0702, 0.6472, 0.5703], ["Nb", "2i", 0.0711, 0.6429, 0.0717], ["Nb", "2i", 0.2112, 0.9295, 0.2182], ["Nb", "2i", 0.2118, 0.9295, 0.7113], ["Nb", "2i", 0.353, 0.2113, 0.3591], ["Nb", "2i", 0.3573, 0.2134, 0.8574], ["O", "1c", 0, 0.5, 0], ["O", "1g", 0, 0.5, 0.5], ["O", "2i", 0.0003, 0.4999, 0.2498], ["O", "2i", 0.0003, 0.9999, 0.7534], ["O", "2i", 0.1424, 0.7858, 0.1432], ["O", "2i", 0.1429, 0.2853, 0.8928], ["O", "2i", 0.1427, 0.7854, 0.8928], ["O", "2i", 0.1452, 0.2897, 0.3915], ["O", "2i", 0.1447, 0.7824, 0.3914], ["O", "2i", 0.1449, 0.7825, 0.6449], ["O", "2i", 0.2857, 0.0716, 0.0359], ["O", "2i", 0.2855, 0.0715, 0.7856], ["O", "2i", 0.2858, 0.5715, 0.0358], ["O", "2i", 0.2861, 0.5717, 0.5355], ["O", "2i", 0.2895, 0.0724, 0.2829], ["O", "2i", 0.29, 0.0723, 0.5361], ["O", "2i", 0.4284, 0.357, 0.1784], ["O", "2i", 0.4285, 0.3573, 0.4287], ["O", "2i", 0.4284, 0.3569, 0.9286], ["O", "2i", 0.4287, 0.3572, 0.6786], ["O", "2i", 0.4288, 0.8574, 0.6781], ["O", "2i", 0.4286, 0.8575, 0.1788]]}}, "values": {"formation_energy_eV_per_atom": -3.122, "energy_above_hull_meV_per_atom": 0, "cohesive_energy_eV_per_atom": 6.54, "band_gap_eV": 0.0, "states_at_fermi_level_per_eV_per_atom": 0.24, "unenhanced_sommerfeld_coefficient_mJ_per_K2_per_mol_of_atoms": 0.56, "density_g_per_cm3": 6.53, "volume_Å3_per_atom": 13.84, "magnetic_order": "none", "dimensions_of_bonding": 3, "is_polar": false, "nearest_neighbours_Å": {"Nb–O": 2.02, "Ba–O": 2.84}, "neighbours": {"Ba1, Ba2, Ba3, Ba4, Ba5, Ba6 and Ba7": "12 O at 2.84 to 2.93 Å [BaO₁₂ cuboctahedron]", "Nb1, Nb2, Nb3, Nb4, Nb5, Nb6, Nb7 and Nb8": "6 O at 2.02 to 2.07 Å [NbO₆ octahedron]", "O1, O2, O3, O5, O6, O7, O11, O12, O13, O14, O17, O18, O19, O20, O21 and O22": "2 Nb at 2.04 to 2.07 Å (178 to 180° apart) and 4 Ba at 2.88 to 2.93 Å", "O4, O8, O9, O10, O15 and O16": "2 Nb at 2.02 Å (175 to 176° apart) and 3 Ba at 2.84 to 2.88 Å"}, "shortest_distances_of_other_pairs_Å": {"Ba–Nb": 3.48}, "lowest_mixture_of_other_formulas": [{"formula": "Ba9Nb10O30", "space_group": "P-1", "share_of_atoms": 0.71, "formation_energy_eV_per_atom": -3.124, "structure_is_from": "the Materials Project"}, {"formula": "BaNbO3", "space_group": "Pm-3m", "share_of_atoms": 0.29, "formation_energy_eV_per_atom": -3.116, "structure_is_from": "the Materials Project"}], "energy_above_that_mixture_meV_per_atom": 0}, "notes_on_the_results": {"notes": ["Through its 12 O, each Ba shares faces with 5 to 6 Ba and 8 Nb, and corners with 10 to 12 Ba. Through its 6 O, each Nb shares faces with 7 to 8 Ba, and corners with 6 Nb (Nb–O–Nb 175 to 180°).", "No lower state came from starting with parallel or opposed spins."]}, "run_times": {"relaxation_and_ground_state": ["The learned potential PET-MAD, first guess at the structure, which DFT may not use (69 atoms): 14 s on 4 vCPUs (AMD EPYC).", "r²SCAN single point, 16 runs: from 37 s (69 atoms, 36 k-points, light settings) to 2.0 min (69 atoms, 96 k-points) on 16 vCPUs (AMD EPYC), summing to 23 min.", "r²SCAN relaxation (69 atoms, 48 k-points, 5 steps): 1.9 min on 16 vCPUs (AMD EPYC).", "r²SCAN single point with band energies (69 atoms, 48 k-points, bands at 154 k-points): 4.1 min on 16 vCPUs (AMD EPYC).", "Together these used 7.8 vCPU-hours."]}}